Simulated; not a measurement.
{"material": "amorphous Al₀.₈La₀.₂O₀.₉₁N₀.₃₉ on InP", "family": "amorphous insulators on silicon, germanium and other cubic channels", "design": {"channel": "InP", "host": "Al", "guest": "La", "share": 0.2, "nitrogen": 0.3}, "what": "one periodic stack of amorphous Al₀.₈La₀.₂O₀.₉₁N₀.₃₉ and InP(001), with two interfaces", "formula": "Al59In48La15N32O75P40", "method": "A stack is periodic, with two abrupt interfaces on InP(001), and has no native oxide, interlayer, hydrogen or fixed charge. Both of the channel's faces end in In. The insulator has just enough extra anions to take the electrons of the faces' cut bonds. The insulator was melted and quenched between the faces by the learned potential PET-MAD, with every mass set to 25 u, under restraints that keep the channel whole, its back bonds free of anions, the anions apart and the film unpolarised. Then r²SCAN relaxed it for up to about eight steps at one k-point, with the channel's inner planes held, and lined up the two sides by the potentials at their atoms. The insulator's edges are medians over 6 cells of the glass alone, which PET-MAD quenched and r²SCAN relaxed. They are from PBE0 with 1/ε∞ of exact exchange, in one snapshot of PET-MAD's zero-point and 300 K vibrations. The channel's edges are HSE06's at r²SCAN's lattice, with the valence edge raised as spin–orbit coupling raises r²SCAN's. The code is our DFT code, but for the channel's lattice and spin–orbit shift and the glass's ε∞, which are VASP's.", "check_against_measurements": {"summary": "This method failed its check, against internal photoemission from one group on 12 channels and photoemission from seven groups on silicon. Between channels, a change in the insulator's conduction edge over the channel's valence edge was 0.68 eV off (root mean square), where 0.5 was allowed and predicting no change gives 0.70. A change of insulator was 0.69 eV off for electrons, against 0.64, and 0.87 for holes, against 0.92. Without silica, both were about twice as far off as predicting no change. Against internal photoemission, the conduction edges of insulators other than silica lay 0.5 eV too low on silicon, on average, and 0.5 eV too high on germanium. Barriers for holes were 0.7 eV too high on average, and Al₂O₃'s and HfO₂'s on silicon 0.9 to 2.3 eV too high. Nine of the alloy channels weren't compared, SiGe among them. The channel's gap, which the barrier for electrons subtracts, is unchecked, as are the density, the permittivity and the bonds.", "properties": {}}, "caveats": ["The potential feels no long-range field, and it sets where the ions near the interface end up, and so the interface's dipole. Melting eight pairs again in r²SCAN moved their mean barriers by up to 0.7 eV, and the standard errors leave that out.", "A stack has a gap if r²SCAN gives it over 0.3 eV at its one k-point. The others are averaged in, and the mean is unsound if they are the majority.", "By our own rule, a cell is partly crystallised if its cations' strongest Bragg peak is over half a perfect crystal's. Glassy ones have 0.15 to 0.4 of it, and some lie between.", "The hybrid's gaps of these glasses can miss those of real films by about 2 eV either way. Silica's is 9.9 eV against a measured 8.9 (Afanas'ev and Stesmans, 2000)."], "against_photoemission": "This very pair wasn't compared. In the check's Al₂O₃ on InP, the insulator's conduction edge over the channel's valence edge is within 0.1 eV of one group's measured value, and the barrier for holes is 1.08 eV above what follows from that group's gap of the insulator. Nitrogen moves the valence edge, and this design may miss by another amount.", "this_stack": {"electron_barrier_ev": 1.917, "hole_barrier_ev": 1.737, "r2scan_gap_at_one_k_point_ev": 1.158}, "mean_of_all_stacks": {"electron_barrier_ev": 2.429, "hole_barrier_ev": 1.226, "percent_with_a_gap": 90.0}, "partly_crystallised": false, "strongest_bragg_peak_of_the_cations": 0.151, "mean_atom_of_the_channel_faces": {"bonds_to_insulator_anions": 2.125, "bonds_to_insulator_cations": 0.75, "bonds_along_the_face": 0.125, "share_with_under_four_bonds": 0.062}, "largest_force_left_ev_angstrom": 0.32, "quench_ps": 14.1, "structure_from_learned_potential": {"lattice_angstrom": [[11.81, 0.0, 0.0], [0.0, 11.81, 0.0], [0.0, 0.0, 33.376]], "sites_fractional": [["In", 0.0007, 0.0628, 0.4488], ["In", 0.2605, 0.2361, 0.4553], ["In", 0.0243, 0.4969, 0.4483], ["In", 0.2742, 0.81, 0.4347], ["In", 0.5291, 0.0362, 0.4517], ["In", 0.7455, 0.2596, 0.453], ["In", 0.4665, 0.4699, 0.4304], ["In", 0.807, 0.7939, 0.4412], ["P", 0.1444, 0.372, 0.4022], ["P", 0.3827, 0.1251, 0.4018], ["P", 0.1208, 0.9078, 0.399], ["P", 0.3752, 0.643, 0.3991], ["P", 0.6347, 0.3824, 0.3976], ["P", 0.8676, 0.148, 0.3977], ["P", 0.6381, 0.8885, 0.4051], ["P", 0.898, 0.6305, 0.4028], ["In", 0.0076, 0.2599, 0.3548], ["In", 0.2596, 0.0115, 0.3532], ["In", 0.0114, 0.7601, 0.3546], ["In", 0.2504, 0.503, 0.3539], ["In", 0.504, 0.2513, 0.3549], ["In", 0.7562, 0.0087, 0.3542], ["In", 0.5119, 0.7603, 0.3547], ["In", 0.7595, 0.5101, 0.3549], ["P", 0.125, 0.125, 0.3096], ["P", 0.375, 0.375, 0.3096], ["P", 0.125, 0.625, 0.3096], ["P", 0.375, 0.875, 0.3096], ["P", 0.625, 0.125, 0.3096], ["P", 0.875, 0.375, 0.3096], ["P", 0.625, 0.625, 0.3096], ["P", 0.875, 0.875, 0.3096], ["In", 0.0, 0.0, 0.2654], ["In", 0.25, 0.25, 0.2654], ["In", 0.0, 0.5, 0.2654], ["In", 0.25, 0.75, 0.2654], ["In", 0.5, 0.0, 0.2654], ["In", 0.75, 0.25, 0.2654], ["In", 0.5, 0.5, 0.2654], ["In", 0.75, 0.75, 0.2654], ["P", 0.125, 0.375, 0.2211], ["P", 0.375, 0.125, 0.2211], ["P", 0.125, 0.875, 0.2211], ["P", 0.375, 0.625, 0.2211], ["P", 0.625, 0.375, 0.2211], ["P", 0.875, 0.125, 0.2211], ["P", 0.625, 0.875, 0.2211], ["P", 0.875, 0.625, 0.2211], ["In", 0.0, 0.25, 0.1769], ["In", 0.25, 0.0, 0.1769], ["In", 0.0, 0.75, 0.1769], ["In", 0.25, 0.5, 0.1769], ["In", 0.5, 0.25, 0.1769], ["In", 0.75, 0.0, 0.1769], ["In", 0.5, 0.75, 0.1769], ["In", 0.75, 0.5, 0.1769], ["P", 0.125, 0.125, 0.1327], ["P", 0.375, 0.375, 0.1327], ["P", 0.125, 0.625, 0.1327], ["P", 0.375, 0.875, 0.1327], ["P", 0.625, 0.125, 0.1327], ["P", 0.875, 0.375, 0.1327], ["P", 0.625, 0.625, 0.1327], ["P", 0.875, 0.875, 0.1327], ["In", 0.9955, 0.0049, 0.0926], ["In", 0.2491, 0.2554, 0.0885], ["In", 0.0007, 0.4971, 0.087], ["In", 0.2717, 0.7366, 0.0883], ["In", 0.4976, 0.0, 0.0855], ["In", 0.7423, 0.2563, 0.0886], ["In", 0.5102, 0.4931, 0.0862], ["In", 0.7537, 0.7388, 0.0866], ["P", 0.1288, 0.3731, 0.04], ["P", 0.3734, 0.1382, 0.0417], ["P", 0.1414, 0.8861, 0.0572], ["P", 0.3964, 0.6203, 0.0385], ["P", 0.6438, 0.3853, 0.0399], ["P", 0.8646, 0.1186, 0.0501], ["P", 0.6182, 0.8557, 0.0401], ["P", 0.876, 0.6109, 0.04], ["In", 0.9705, 0.2528, 0.0039], ["In", 0.2018, 0.0362, 0.0098], ["In", 0.0239, 0.7534, 0.0182], ["In", 0.2303, 0.5341, 0.9996], ["In", 0.4937, 0.2777, 0.9995], ["In", 0.7816, 0.9529, 0.0087], ["In", 0.564, 0.6972, 0.9864], ["In", 0.8323, 0.4399, 0.9826], ["O", 0.6438, 0.5077, 0.732], ["Al", 0.2116, 0.6918, 0.9318], ["O", 0.6158, 0.8056, 0.8839], ["Al", 0.2415, 0.2774, 0.8176], ["N", 0.3188, 0.4475, 0.5603], ["N", 0.7479, 0.5918, 0.8726], ["Al", 0.3924, 0.5942, 0.5714], ["La", 0.2214, 0.4838, 0.7399], ["Al", 0.0507, 0.845, 0.7248], ["Al", 0.8499, 0.66, 0.837], ["Al", 0.9042, 0.6537, 0.607], ["O", 0.6656, 0.8126, 0.8067], ["O", 0.1577, 0.1989, 0.5758], ["N", 0.5194, 0.9801, 0.514], ["Al", 0.9545, 0.3735, 0.592], ["N", 0.3399, 0.9599, 0.6566], ["O", 0.4109, 0.461, 0.701], ["N", 0.1341, 0.6706, 0.9793], ["O", 0.2971, 0.101, 0.4971], ["O", 0.6496, 0.1867, 0.7313], ["O", 0.6045, 0.1873, 0.9589], ["Al", 0.9367, 0.2591, 0.7546], ["Al", 0.9852, 0.2624, 0.8478], ["Al", 0.8312, 0.4343, 0.5123], ["N", 0.9802, 0.2733, 0.6344], ["O", 0.8302, 0.3884, 0.6839], ["Al", 0.209, 0.3476, 0.5779], ["O", 0.3101, 0.785, 0.7624], ["N", 0.845, 0.6104, 0.7092], ["La", 0.0953, 0.7666, 0.8301], ["La", 0.4764, 0.3192, 0.7409], ["Al", 0.0816, 0.1578, 0.6238], ["O", 0.0846, 0.4378, 0.5747], ["O", 0.1707, 0.1851, 0.7812], ["Al", 0.6029, 0.3129, 0.9281], ["Al", 0.7897, 0.4706, 0.729], ["O", 0.2593, 0.6201, 0.8248], ["Al", 0.1503, 0.0355, 0.7903], ["Al", 0.3406, 0.9432, 0.9235], ["Al", 0.4589, 0.0555, 0.6415], ["O", 0.2793, 0.2941, 0.7134], ["Al", 0.8339, 0.761, 0.6936], ["O", 0.2152, 0.0449, 0.7262], ["Al", 0.3647, 0.9898, 0.7432], ["O", 0.2805, 0.5485, 0.9313], ["La", 0.6429, 0.049, 0.9115], ["Al", 0.6707, 0.8725, 0.7564], ["O", 0.5297, 0.0065, 0.8413], ["O", 0.062, 0.7087, 0.7433], ["N", 0.9185, 0.8932, 0.7022], ["O", 0.7971, 0.0157, 0.855], ["O", 0.1488, 0.5089, 0.4994], ["O", 0.2778, 0.6998, 0.5716], ["O", 0.8876, 0.1414, 0.7256], ["O", 0.5458, 0.0294, 0.5978], ["O", 0.3611, 0.6128, 0.5053], ["O", 0.9011, 0.765, 0.6426], ["N", 0.5105, 0.6431, 0.9262], ["La", 0.5313, 0.7551, 0.5066], ["N", 0.0964, 0.1868, 0.4899], ["Al", 0.9006, 0.9998, 0.7419], ["La", 0.7293, 0.1785, 0.7969], ["Al", 0.7223, 0.284, 0.5579], ["O", 0.0837, 0.0076, 0.838], ["Al", 0.4852, 0.3056, 0.8493], ["O", 0.7271, 0.7437, 0.4951], ["O", 0.4854, 0.9193, 0.9278], ["N", 0.8848, 0.3154, 0.5486], ["O", 0.6716, 0.5775, 0.6471], ["O", 0.9603, 0.1583, 0.8842], ["La", 0.8597, 0.0197, 0.5496], ["O", 0.0291, 0.4941, 0.7644], ["O", 0.808, 0.5843, 0.7937], ["Al", 0.9508, 0.0029, 0.9559], ["O", 0.0018, 0.9529, 0.91], ["Al", 0.1757, 0.0996, 0.5305], ["La", 0.4893, 0.3603, 0.6036], ["Al", 0.6505, 0.6312, 0.7003], ["N", 0.8067, 0.0005, 0.6227], ["O", 0.897, 0.3888, 0.8533], ["O", 0.3904, 0.5627, 0.6248], ["N", 0.3925, 0.3728, 0.4771], ["O", 0.2593, 0.0263, 0.9534], ["Al", 0.8244, 0.6972, 0.5309], ["Al", 0.3613, 0.5042, 0.8236], ["Al", 0.9893, 0.3662, 0.6782], ["N", 0.4456, 0.4519, 0.8657], ["O", 0.5727, 0.3226, 0.805], ["O", 0.111, 0.7278, 0.5146], ["Al", 0.3631, 0.9789, 0.5163], ["O", 0.9398, 0.8968, 0.4696], ["O", 0.9834, 0.5825, 0.836], ["Al", 0.295, 0.2591, 0.6625], ["N", 0.9287, 0.872, 0.9852], ["O", 0.9394, 0.1963, 0.803], ["Al", 0.1762, 0.1946, 0.7267], ["Al", 0.5652, 0.067, 0.722], ["O", 0.9286, 0.5155, 0.9271], ["O", 0.2839, 0.9995, 0.5617], ["N", 0.5346, 0.6519, 0.5649], ["O", 0.044, 0.6546, 0.5869], ["N", 0.6864, 0.3691, 0.5088], ["Al", 0.5483, 0.8386, 0.6823], ["N", 0.7806, 0.9736, 0.7736], ["O", 0.3048, 0.9999, 0.7949], ["O", 0.8039, 0.0387, 0.9525], ["Al", 0.9178, 0.4763, 0.8006], ["Al", 0.5589, 0.8608, 0.8386], ["Al", 0.4626, 0.7781, 0.9028], ["Al", 0.8218, 0.4663, 0.8935], ["La", 0.1834, 0.5609, 0.6272], ["O", 0.7252, 0.7021, 0.9536], ["N", 0.5093, 0.2449, 0.5513], ["La", 0.6293, 0.5197, 0.8101], ["N", 0.6848, 0.7859, 0.7111], ["O", 0.8906, 0.5016, 0.6159], ["O", 0.8681, 0.1384, 0.4911], ["Al", 0.7951, 0.8971, 0.8213], ["O", 0.5389, 0.9459, 0.754], ["O", 0.5088, 0.6854, 0.69], ["O", 0.5837, 0.1964, 0.4677], ["O", 0.0515, 0.1096, 0.9742], ["Al", 0.1931, 0.9999, 0.6737], ["N", 0.4812, 0.388, 0.9507], ["Al", 0.3656, 0.7129, 0.8036], ["Al", 0.4106, 0.5863, 0.6754], ["O", 0.0765, 0.9729, 0.5349], ["O", 0.6127, 0.8122, 0.6306], ["O", 0.4309, 0.1228, 0.7339], ["Al", 0.0548, 0.5779, 0.5371], ["O", 0.043, 0.9533, 0.7634], ["N", 0.8338, 0.3696, 0.7685], ["Al", 0.261, 0.7185, 0.5181], ["N", 0.9078, 0.57, 0.5184], ["La", 0.099, 0.4986, 0.8858], ["Al", 0.3012, 0.4735, 0.5066], ["Al", 0.9899, 0.589, 0.7249], ["La", 0.9275, 0.7418, 0.9265], ["N", 0.5869, 0.0077, 0.6727], ["N", 0.065, 0.999, 0.6337], ["O", 0.5874, 0.2403, 0.8812], ["O", 0.2761, 0.6451, 0.6897], ["O", 0.3166, 0.7945, 0.9214], ["Al", 0.4278, 0.5029, 0.9191], ["O", 0.7087, 0.1325, 0.554], ["O", 0.0519, 0.2891, 0.721], ["O", 0.4239, 0.2035, 0.6462], ["Al", 0.9477, 0.0159, 0.8657], ["N", 0.1027, 0.6981, 0.8934], ["La", 0.7733, 0.1831, 0.6618], ["O", 0.1638, 0.8525, 0.6912], ["Al", 0.7613, 0.4542, 0.6382], ["O", 0.4291, 0.7884, 0.8448], ["O", 0.7335, 0.3917, 0.9275], ["N", 0.3257, 0.8399, 0.4938], ["O", 0.456, 0.5971, 0.7939], ["N", 0.1356, 0.2984, 0.8576], ["Al", 0.6591, 0.6723, 0.9071], ["O", 0.7728, 0.6757, 0.581], ["O", 0.2435, 0.3607, 0.6301], ["La", 0.1534, 0.1236, 0.9013], ["Al", 0.5337, 0.3047, 0.5016], ["Al", 0.6576, 0.9573, 0.626], ["O", 0.1837, 0.1585, 0.6647], ["O", 0.0602, 0.501, 0.6846], ["Al", 0.9259, 0.9246, 0.6468], ["Al", 0.3865, 0.0509, 0.8365], ["N", 0.6988, 0.3327, 0.6128], ["O", 0.3706, 0.2032, 0.8383], ["N", 0.8978, 0.8044, 0.8445], ["Al", 0.5615, 0.098, 0.5498], ["N", 0.3884, 0.8939, 0.6939], ["N", 0.3136, 0.3908, 0.7909], ["Al", 0.6352, 0.6791, 0.6045], ["La", 0.1797, 0.8737, 0.5918], ["O", 0.9114, 0.3688, 0.4708], ["Al", 0.9596, 0.254, 0.5031], ["Al", 0.0205, 0.8477, 0.5106], ["O", 0.3085, 0.0104, 0.8784], ["Al", 0.2878, 0.7819, 0.71], ["O", 0.9085, 0.818, 0.5438]]}, "structure_after_r2scan": {"lattice_angstrom": [[11.81, 0.0, 0.0], [0.0, 11.81, 0.0], [0.0, 0.0, 33.376]], "sites_fractional": [["In", 0.9848, 0.0472, 0.448], ["In", 0.2417, 0.2236, 0.4529], ["In", 0.9999, 0.4874, 0.4494], ["In", 0.2604, 0.7953, 0.4325], ["In", 0.5131, 0.0225, 0.449], ["In", 0.7305, 0.2462, 0.4502], ["In", 0.4532, 0.4568, 0.4302], ["In", 0.789, 0.7816, 0.4394], ["P", 0.1314, 0.3699, 0.4028], ["P", 0.372, 0.1203, 0.4], ["P", 0.1124, 0.9032, 0.398], ["P", 0.3709, 0.6346, 0.3984], ["P", 0.6257, 0.3779, 0.3971], ["P", 0.8605, 0.1422, 0.3963], ["P", 0.6304, 0.8852, 0.4026], ["P", 0.8879, 0.6239, 0.4013], ["In", 0.0029, 0.2554, 0.355], ["In", 0.2533, 0.0046, 0.3525], ["In", 0.0052, 0.754, 0.3547], ["In", 0.2431, 0.4962, 0.354], ["In", 0.4982, 0.2453, 0.3547], ["In", 0.7524, 0.0039, 0.3534], ["In", 0.5076, 0.7556, 0.3544], ["In", 0.7537, 0.5047, 0.3546], ["P", 0.125, 0.125, 0.3096], ["P", 0.375, 0.375, 0.3096], ["P", 0.125, 0.625, 0.3096], ["P", 0.375, 0.875, 0.3096], ["P", 0.625, 0.125, 0.3096], ["P", 0.875, 0.375, 0.3096], ["P", 0.625, 0.625, 0.3096], ["P", 0.875, 0.875, 0.3096], ["In", 0.0, 0.0, 0.2654], ["In", 0.25, 0.25, 0.2654], ["In", 0.0, 0.5, 0.2654], ["In", 0.25, 0.75, 0.2654], ["In", 0.5, 0.0, 0.2654], ["In", 0.75, 0.25, 0.2654], ["In", 0.5, 0.5, 0.2654], ["In", 0.75, 0.75, 0.2654], ["P", 0.125, 0.375, 0.2211], ["P", 0.375, 0.125, 0.2211], ["P", 0.125, 0.875, 0.2211], ["P", 0.375, 0.625, 0.2211], ["P", 0.625, 0.375, 0.2211], ["P", 0.875, 0.125, 0.2211], ["P", 0.625, 0.875, 0.2211], ["P", 0.875, 0.625, 0.2211], ["In", 0.0, 0.25, 0.1769], ["In", 0.25, 0.0, 0.1769], ["In", 0.0, 0.75, 0.1769], ["In", 0.25, 0.5, 0.1769], ["In", 0.5, 0.25, 0.1769], ["In", 0.75, 0.0, 0.1769], ["In", 0.5, 0.75, 0.1769], ["In", 0.75, 0.5, 0.1769], ["P", 0.125, 0.125, 0.1327], ["P", 0.375, 0.375, 0.1327], ["P", 0.125, 0.625, 0.1327], ["P", 0.375, 0.875, 0.1327], ["P", 0.625, 0.125, 0.1327], ["P", 0.875, 0.375, 0.1327], ["P", 0.625, 0.625, 0.1327], ["P", 0.875, 0.875, 0.1327], ["In", 0.9953, 0.0045, 0.0926], ["In", 0.249, 0.2545, 0.0882], ["In", 0.9984, 0.496, 0.0863], ["In", 0.2702, 0.7374, 0.0883], ["In", 0.4968, 0.9984, 0.0851], ["In", 0.7416, 0.2564, 0.088], ["In", 0.5073, 0.4943, 0.0856], ["In", 0.7515, 0.7386, 0.0858], ["P", 0.121, 0.3648, 0.039], ["P", 0.3655, 0.1313, 0.041], ["P", 0.1379, 0.8832, 0.0565], ["P", 0.3842, 0.6139, 0.0369], ["P", 0.6347, 0.3796, 0.038], ["P", 0.8592, 0.1123, 0.0497], ["P", 0.6074, 0.8485, 0.0394], ["P", 0.8676, 0.605, 0.04], ["In", 0.9597, 0.2457, 0.0025], ["In", 0.1901, 0.0341, 0.0083], ["In", 0.0156, 0.7508, 0.0193], ["In", 0.2113, 0.5299, 0.9987], ["In", 0.4803, 0.2706, 0.9984], ["In", 0.7716, 0.9466, 0.0093], ["In", 0.5458, 0.6862, 0.9852], ["In", 0.8101, 0.4239, 0.9817], ["O", 0.6148, 0.4844, 0.7298], ["Al", 0.1912, 0.6772, 0.9294], ["O", 0.5922, 0.788, 0.8815], ["Al", 0.2171, 0.2597, 0.8156], ["N", 0.2968, 0.4262, 0.5583], ["N", 0.7225, 0.5715, 0.8705], ["Al", 0.3644, 0.5764, 0.5694], ["La", 0.1797, 0.4699, 0.744], ["Al", 0.0278, 0.8234, 0.7226], ["Al", 0.8265, 0.6397, 0.8358], ["Al", 0.8769, 0.633, 0.6055], ["O", 0.6382, 0.792, 0.8042], ["O", 0.1351, 0.1817, 0.5736], ["N", 0.4987, 0.9647, 0.5104], ["Al", 0.9296, 0.3535, 0.5901], ["N", 0.3128, 0.9384, 0.6511], ["O", 0.4111, 0.4066, 0.6814], ["N", 0.11, 0.6608, 0.9759], ["O", 0.2754, 0.0813, 0.4919], ["O", 0.6164, 0.1638, 0.7303], ["O", 0.5849, 0.1729, 0.9568], ["Al", 0.9084, 0.2358, 0.7532], ["Al", 0.9596, 0.2432, 0.846], ["Al", 0.8094, 0.4152, 0.5109], ["N", 0.9584, 0.2545, 0.6321], ["O", 0.8042, 0.367, 0.6823], ["Al", 0.1838, 0.3306, 0.5761], ["O", 0.2991, 0.7829, 0.7572], ["N", 0.8111, 0.5899, 0.7066], ["La", 0.0688, 0.7537, 0.8305], ["La", 0.4461, 0.296, 0.7393], ["Al", 0.0635, 0.1419, 0.6232], ["O", 0.0594, 0.4208, 0.5723], ["O", 0.1483, 0.167, 0.7789], ["Al", 0.581, 0.2957, 0.9253], ["Al", 0.76, 0.4466, 0.7281], ["O", 0.2328, 0.6073, 0.8158], ["Al", 0.1263, 0.0164, 0.7873], ["Al", 0.3199, 0.9286, 0.9219], ["Al", 0.4332, 0.0362, 0.6385], ["O", 0.2507, 0.2832, 0.7128], ["Al", 0.806, 0.7426, 0.6917], ["O", 0.1819, 0.0226, 0.7247], ["Al", 0.3434, 0.9508, 0.7433], ["O", 0.2592, 0.5345, 0.9295], ["La", 0.623, 0.0323, 0.9123], ["Al", 0.6421, 0.8503, 0.7541], ["O", 0.5067, 0.9907, 0.837], ["O", 0.0387, 0.684, 0.7383], ["N", 0.8942, 0.8718, 0.7005], ["O", 0.7745, 0.9975, 0.852], ["O", 0.1286, 0.4923, 0.4985], ["O", 0.2494, 0.6814, 0.5684], ["O", 0.8612, 0.1187, 0.7232], ["O", 0.5226, 0.0078, 0.595], ["O", 0.3375, 0.5947, 0.5036], ["O", 0.8724, 0.7449, 0.6407], ["N", 0.4896, 0.6275, 0.9245], ["La", 0.509, 0.7361, 0.5064], ["N", 0.0791, 0.1744, 0.4878], ["Al", 0.8749, 0.9775, 0.7408], ["La", 0.6994, 0.1585, 0.7975], ["Al", 0.6912, 0.2633, 0.5557], ["O", 0.0593, 0.991, 0.8353], ["Al", 0.4599, 0.29, 0.8476], ["O", 0.7039, 0.7219, 0.4912], ["O", 0.4644, 0.9034, 0.9257], ["N", 0.8608, 0.296, 0.5462], ["O", 0.648, 0.5558, 0.6437], ["O", 0.9366, 0.1409, 0.8825], ["La", 0.8481, 0.009, 0.5518], ["O", 0.992, 0.4743, 0.7618], ["O", 0.7818, 0.564, 0.7922], ["Al", 0.9347, 0.9909, 0.9537], ["O", 0.9819, 0.9364, 0.9077], ["Al", 0.157, 0.0834, 0.5278], ["La", 0.4666, 0.3435, 0.6023], ["Al", 0.6294, 0.6085, 0.6985], ["N", 0.7828, 0.9812, 0.622], ["O", 0.8677, 0.3673, 0.8509], ["O", 0.3548, 0.5541, 0.6225], ["N", 0.3757, 0.357, 0.4751], ["O", 0.2423, 0.0148, 0.9518], ["Al", 0.8028, 0.6799, 0.5276], ["Al", 0.3367, 0.4919, 0.8206], ["Al", 0.9622, 0.3433, 0.677], ["N", 0.4196, 0.4381, 0.8626], ["O", 0.5455, 0.3054, 0.8027], ["O", 0.0862, 0.7094, 0.5108], ["Al", 0.343, 0.9628, 0.5125], ["O", 0.9282, 0.8767, 0.4644], ["O", 0.9584, 0.5596, 0.8344], ["Al", 0.2765, 0.2522, 0.6621], ["N", 0.916, 0.8631, 0.9846], ["O", 0.9131, 0.1746, 0.8014], ["Al", 0.1525, 0.1754, 0.7245], ["Al", 0.5332, 0.0441, 0.7197], ["O", 0.9047, 0.4965, 0.9253], ["O", 0.2669, 0.9901, 0.5581], ["N", 0.5091, 0.6293, 0.5633], ["O", 0.016, 0.6353, 0.5849], ["N", 0.6655, 0.3538, 0.5058], ["Al", 0.5211, 0.8123, 0.6789], ["N", 0.751, 0.9529, 0.7706], ["O", 0.279, 0.9795, 0.7935], ["O", 0.7867, 0.0231, 0.9504], ["Al", 0.8866, 0.453, 0.8004], ["Al", 0.5348, 0.8443, 0.8368], ["Al", 0.4415, 0.7621, 0.9018], ["Al", 0.797, 0.4476, 0.892], ["La", 0.1536, 0.5417, 0.627], ["O", 0.7051, 0.6856, 0.9518], ["N", 0.5013, 0.2284, 0.549], ["La", 0.6025, 0.5034, 0.8092], ["N", 0.6566, 0.7662, 0.7082], ["O", 0.8633, 0.4807, 0.6131], ["O", 0.8528, 0.1183, 0.4893], ["Al", 0.7691, 0.8778, 0.8188], ["O", 0.5072, 0.9192, 0.7504], ["O", 0.4851, 0.6561, 0.687], ["O", 0.5677, 0.183, 0.4635], ["O", 0.0355, 0.1009, 0.9702], ["Al", 0.1696, 0.9818, 0.6727], ["N", 0.4578, 0.3693, 0.9468], ["Al", 0.3437, 0.7015, 0.7994], ["Al", 0.3913, 0.5509, 0.6728], ["O", 0.0592, 0.9568, 0.531], ["O", 0.5886, 0.7909, 0.6275], ["O", 0.3967, 0.0932, 0.7306], ["Al", 0.0322, 0.559, 0.5362], ["O", 0.0171, 0.9295, 0.7618], ["N", 0.8045, 0.3459, 0.7669], ["Al", 0.2353, 0.7002, 0.5152], ["N", 0.8877, 0.5521, 0.514], ["La", 0.0741, 0.4793, 0.8859], ["Al", 0.2807, 0.4546, 0.5049], ["Al", 0.9564, 0.5694, 0.7219], ["La", 0.913, 0.7223, 0.931], ["N", 0.5607, 0.9885, 0.67], ["N", 0.0426, 0.9824, 0.6321], ["O", 0.5657, 0.2244, 0.8779], ["O", 0.2597, 0.6081, 0.6931], ["O", 0.2947, 0.7803, 0.9184], ["Al", 0.4062, 0.4882, 0.9172], ["O", 0.6902, 0.1098, 0.5508], ["O", 0.0239, 0.267, 0.7195], ["O", 0.3964, 0.1832, 0.6421], ["Al", 0.9251, 0.9994, 0.8638], ["N", 0.0811, 0.678, 0.8913], ["La", 0.7417, 0.1595, 0.6622], ["O", 0.1409, 0.8272, 0.6879], ["Al", 0.7368, 0.4314, 0.6368], ["O", 0.4046, 0.7718, 0.8417], ["O", 0.7116, 0.3723, 0.9259], ["N", 0.3049, 0.8217, 0.4923], ["O", 0.4313, 0.5831, 0.7897], ["N", 0.1095, 0.2833, 0.8545], ["Al", 0.6378, 0.6557, 0.9055], ["O", 0.7493, 0.6571, 0.5773], ["O", 0.2139, 0.3448, 0.6283], ["La", 0.1326, 0.1093, 0.8998], ["Al", 0.5161, 0.2881, 0.4989], ["Al", 0.6334, 0.9363, 0.6243], ["O", 0.1664, 0.1432, 0.6637], ["O", 0.0292, 0.4807, 0.6827], ["Al", 0.9038, 0.905, 0.6456], ["Al", 0.3627, 0.0341, 0.8343], ["N", 0.6751, 0.3097, 0.6112], ["O", 0.3473, 0.1869, 0.8349], ["N", 0.8733, 0.7849, 0.8407], ["Al", 0.5423, 0.0776, 0.5477], ["N", 0.3625, 0.8669, 0.687], ["N", 0.2874, 0.3761, 0.789], ["Al", 0.6123, 0.6569, 0.6024], ["La", 0.1771, 0.8623, 0.5924], ["O", 0.8912, 0.3513, 0.4689], ["Al", 0.94, 0.2368, 0.5014], ["Al", 0.9997, 0.8321, 0.5082], ["O", 0.2873, 0.9958, 0.8767], ["Al", 0.2659, 0.7549, 0.7057], ["O", 0.8818, 0.8052, 0.5389]]}, "definitions": "The barrier for holes is the channel's valence edge less the insulator's, and that for electrons is the insulator's conduction edge less the channel's. By our own rule, the glass's valence edge passes over one filled level for every 20 anions, which in oxides usually puts it 0.2 to 0.7 eV under the highest, and with nitrogen can put it further. Its conduction edge passes over up to as many empty levels that are spread over fewer than ten atoms.", "run_times": ["r²SCAN and HSE06 on the channel's crystal in our DFT code (8 atoms): 28 s on 16 vCPUs (AMD EPYC).", "melt, quench and vibrations of the glass with PET-MAD, 6 runs (115 atoms): 1,833 to 2,928 s each on 4 vCPUs (AMD EPYC, Intel Xeon).", "r²SCAN relaxation of the glass in our DFT code, 6 runs (115 atoms): 141 to 360 s each on 16 vCPUs (AMD EPYC).", "levels of the glass in our DFT code, once with HSE06 and twice with dielectric-dependent PBE0, 6 runs (115 atoms): 188 to 336 s each on 16 vCPUs (AMD EPYC, Intel Xeon).", "melt and quench of the insulator on the channel with PET-MAD, 10 runs (269 atoms): 971 to 1,706 s each on 16 vCPUs (AMD EPYC).", "r²SCAN relaxation of the stack in our DFT code, 10 runs (269 atoms): 377 to 1,032 s each on 16 vCPUs (AMD EPYC, Intel Xeon)."]}